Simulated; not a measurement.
{"subject": "Diffusion of one Ag adatom on bare β-Mo₂N(001)", "series": ["Adatoms on bare β-Mo₂N(001), in which the adatom changes", "Ag adatoms on bare faces of compounds and semiconductors, in which the substrate changes"], "substrate": "The cell has Mo₆₄N₃₂ and one adatom, in 12.01 × 12.01 Å at 90°, and is 21.9 Å high. The slab was cut from the bulk crystal, with 4 atomic layers. The lowest 2 are held at the bulk's places. The best arrangements from annealing with the learned potential PET-MAD-S were at most 0.01 eV lower in DFT. Its lattice constants are r²SCAN+rVV10's. In r²SCAN+rVV10 this slab is slightly lower with weak magnetic moments, which may be an artefact of the functional. The clean slab was relaxed in each semilocal method, also from one random shake, which found nothing lower by over 0.02 eV.", "method": {"rev-vdW-DF2": "Plane-wave PAW in the DFT code, with a cutoff of 510 eV (the middle of a smooth one), 3 × 3 k-points centred on Γ, Gaussian smearing of 0.15 eV extrapolated to zero, and a dipole correction. Sites and saddles were run without spin, unless a test of each found a lower magnetic state. Each site and saddle is converged to 0.03 eV/Å on DFT's own forces, and each saddle's DFT curvature along its path is negative or nearly zero, unless a doubt says otherwise. Forces had an SCF tolerance of 1e-6 eV an atom, which is looser than the default. Each energy had the default, and the program's search for lower electronic states. In a magnetic slab that search keeps the order of the slab's moments.", "r²SCAN+rVV10": "Converged in the same way in the same cell, with a cutoff of 510 eV. Its points began at rev-vdW-DF2's, and it had no search of its own for other sites or paths.", "RPBE": "Converged in the same way in the same cell, with a cutoff of 510 eV. Its points began at rev-vdW-DF2's, and it had no search of its own for other sites or paths.", "search": "The learned potential PET-MAD-S v1.6.0 and then PET-OMAD-S v1.0.0, corrected to this case's 25 rev-vdW-DF2 points, proposed the structures. From 9 unlike places it found 1 site and traced 2 paths between sites. Exchange with the surface's atoms isn't covered. Every energy here is DFT's, but which sites a saddle joins, and the stability of each point in other directions, rest on that corrected potential.", "left_out": "The energies have no zero-point or thermal part, and no spin–orbit coupling. The cell is neutral, and the surface has no defects but those named."}, "known_errors": ["Against 87 measured barriers on flat faces, mostly of metals, r²SCAN+rVV10's median error is 26% (0.08 eV), more often too high than too low, which misses our mark of 20%. Between cases that share an adatom or a substrate and differ by over 0.1 eV, it has the right order in 169 of 186 pairs, with a mean error of 47% of the mean difference. The measurements have errors too, and those of different laboratories sometimes differ severalfold. Only 9 of them aren't on metals (Ge(001), Si(001), TiO2(110), graphene), and there the median error is 31% (0.09 eV), or 26% in PBEsol.", "Against 26 measured adsorption energies of metal atoms, nearly all on metals, r²SCAN+rVV10's median error is 26% (0.53 eV; always guessing the measured median gives 15%), and it binds too strongly in 21. That misses our mark of 10%.", "A harder search from other starts, begun on another potential, was made for 19 random cases of this sort (4 slower ones, on the less symmetric faces above all, had not ended, and may do worse). It changed 1 of 18 barriers by over 0.03 eV (+0.12 eV), and 3 more had a value in only one of the searches. Rearranged structures are only met by chance, and it met one over 0.1 eV below the usual search's lowest in 4 of those cases. In one its lowest site was 0.1 eV (3%) lower.", "Thicker or wider slabs of this sort weren't tried with an adatom."], "meanings": "An adsorption energy is from the clean slab and the free atom, and is negative where the atom binds. A barrier for hopping is the highest saddle on the lowest route that was found from the adatom's lowest site to a copy of it, less that site's energy. A structure counts as rearranged, and not as a site, if an atom of the slab has left its place, or if the adatom lies over 2 Å below where it would touch the slab from above (by covalent radii).", "doubts": ["Some of these results are doubtful; see the notes after them."], "energies_eV": {"barrier for hopping, in the easiest direction": {"rev-vdW-DF2": 0.799, "r²SCAN+rVV10": 0.787, "RPBE": 0.605}, "barrier for hopping, in any other direction": {"rev-vdW-DF2": 0.889, "r²SCAN+rVV10": 0.89, "RPBE": 0.665}, "adsorption energy": {"rev-vdW-DF2": -2.705, "r²SCAN+rVV10": -2.832, "RPBE": -1.963}}, "agreement_between_methods": ["The barrier for hopping spans 0.194 eV among these 3 methods, or 27% of their mean size.", "The adsorption energy spans 0.869 eV among these 3 methods, or 35% of their mean size.", "They agree on the sign of each energy that more than one of them gives."], "rates_per_second": {"about": "At 25, 100, 250 and 400 °C, for crossing one copy of that saddle from the site that its barrier counts from, by transition-state theory with no tunnelling or recrossing. Every method takes rev-vdW-DF2's prefactors, which treat the adatom alone, on a held slab, as a quantum harmonic oscillator. The prefactors haven't been checked against measurements, and an error of 0.1 eV in a barrier changes a rate 49-fold at 25 °C and 5.6-fold at 400 °C.", "hopping, in the easiest direction": {"prefactor": "5.9e12, 5.9e12, 5.9e12, 5.9e12 (from vibrations of 2.0, 2.3 and 3.2 THz at the site, and 0.7 and 3.5 THz across the saddle)", "rev-vdW-DF2": "1.9e-1, 9.6e1, 1.2e5, 6.2e6", "r²SCAN+rVV10": "3.0e-1, 1.4e2, 1.5e5, 7.6e6", "RPBE": "3.5e2, 4.0e4, 8.8e6, 1.7e8", "fastest_over_slowest": "1.9e3, 4.2e2, 74, 28"}, "hopping, in any other direction": {"prefactor": "6.6e12, 6.5e12, 6.5e12, 6.5e12 (from vibrations of 2.0, 2.3 and 3.2 THz at the site, and 0.6 and 3.5 THz across the saddle)", "rev-vdW-DF2": "6.2e-3, 6.4e0, 1.8e4, 1.4e6", "r²SCAN+rVV10": "5.9e-3, 6.2e0, 1.7e4, 1.4e6", "RPBE": "3.8e1, 6.8e3, 2.6e6, 6.8e7", "fastest_over_slowest": "6.4e3, 1.1e3, 1.5e2, 48"}}, "routes_in_rev-vdW-DF2": {"barrier for hopping, in the easiest direction": "On the corrected potential the route has 1 move, of 4.2 Å, and advances by (3.0, 3.0) Å.", "barrier for hopping, in any other direction": "On the corrected potential the route has 1 move, of 4.2 Å, and advances by (-3.0, 3.0) Å."}, "sites_and_saddles_in_rev-vdW-DF2": {"lowest site": {"nearest_neighbours_A": "2 Mo at 2.88, 2 Mo at 2.92", "height_over_the_clean_slab's_outermost_atom_A": 1.67, "most_displaced_atom_of_the_slab": "N, by 0.05 Å", "adatom's_Bader_charge_e": -0.3, "adatom's_Hirshfeld_moment_muB": 0.0, "change_in_the_work_function_eV": 0.05, "atoms_around_the_adatom_A": "Ag 0.00 0.00 0.00; Mo -1.50 1.50 -1.95; Mo 1.50 -1.50 -1.95; Mo 1.49 1.49 -2.03; Mo -1.49 -1.49 -2.03; N 0.00 3.03 -1.72; N -3.03 0.00 -1.72; N 3.03 0.00 -1.72; N 0.00 -3.03 -1.72; Mo 0.00 0.00 -3.75"}, "saddle of the hop in the easiest direction": {"energy_over_the_lowest_site_eV": 0.799, "nearest_neighbours_A": "1 Mo at 2.65", "height_over_the_clean_slab's_outermost_atom_A": 2.27, "most_displaced_atom_of_the_slab": "N, by 0.10 Å", "adatom's_Bader_charge_e": -0.21, "adatom's_Hirshfeld_moment_muB": 0.0, "change_in_the_work_function_eV": 0.04, "adatom's_rough_share_of_the_motion_along_the_path": 0.98, "atoms_around_the_adatom_A": "Ag 0.00 0.00 0.00; Mo 0.00 0.00 -2.65; N 1.52 -1.52 -2.37; N -1.52 1.52 -2.37; Mo -0.01 -3.00 -2.56; Mo 3.00 0.01 -2.57; Mo 0.01 3.00 -2.56; Mo -3.00 -0.01 -2.57"}, "saddle of the hop in another direction": {"energy_over_the_lowest_site_eV": 0.889, "nearest_neighbours_A": "1 Mo at 2.65", "height_over_the_clean_slab's_outermost_atom_A": 2.38, "most_displaced_atom_of_the_slab": "N, by 0.13 Å", "adatom's_Bader_charge_e": -0.23, "adatom's_Hirshfeld_moment_muB": 0.0, "change_in_the_work_function_eV": 0.06, "adatom's_rough_share_of_the_motion_along_the_path": 0.98, "atoms_around_the_adatom_A": "Ag 0.00 0.00 0.00; Mo -0.19 -0.18 -2.64; N 1.34 1.35 -2.51; N -1.69 -1.69 -2.44; Mo 2.82 -0.17 -2.74; Mo -0.18 2.82 -2.74"}}, "clean_surface": {"work_function_eV": {"rev-vdW-DF2": 4.14, "r²SCAN+rVV10": 3.77, "RPBE": 3.64}, "top_layer's_d_band_centre_from_the_Fermi_level_eV": {"rev-vdW-DF2": {"Mo": -0.27}}, "largest_Hirshfeld_moment_of_an_atom_muB": {"rev-vdW-DF2": 0.0, "r²SCAN+rVV10": 0.51, "RPBE": 0.0}}, "free_atom": {"moment_muB": {"rev-vdW-DF2": 1.0, "r²SCAN+rVV10": 1.0, "RPBE": 1.0}}, "notes_on_the_results": {"doubts": ["The clean slab is magnetic in r²SCAN+rVV10 (up to 0.51 μB on an atom), but not in rev-vdW-DF2 and RPBE. That magnetism may be an error of the functional, which its values then carry."]}, "run_times": ["r²SCAN+rVV10 relaxation of a clean slab (96 atoms): 3,805 s on 16 vCPUs (AMD EPYC).", "rev-vdW-DF2 relaxation of a clean slab, 2 runs (96 atoms): 217 to 707 s each on 16 vCPUs (AMD EPYC).", "search for sites and paths on the learned potential PET-MAD-S v1.6.0 (97 atoms): 216 s on 8 vCPUs (AMD EPYC).", "rev-vdW-DF2 single points that steer the search in the DFT code, 3 runs (97 atoms): 84 to 425 s each on 16 vCPUs (AMD EPYC, Intel Xeon).", "search for sites and paths on the learned potential PET-OMAD-S v1.0.0, corrected to the DFT points so far, 4 runs (97 atoms): 95 to 323 s each on 8 vCPUs (AMD EPYC, Intel Xeon).", "rev-vdW-DF2 points that settle a minimum, and its search for lower states, in the DFT code (97 atoms): 867 s on 16 vCPUs (Intel Xeon 6975P-C).", "rev-vdW-DF2 points that settle a saddle, and its search for lower states, in the DFT code, 3 runs (97 atoms): 759 to 1,270 s each on 16 vCPUs (AMD EPYC 9755, Intel Xeon).", "rev-vdW-DF2 single point of a clean slab, with the search for lower states, in the DFT code (96 atoms): 525 s on 16 vCPUs (AMD EPYC).", "rev-vdW-DF2 states of a free atom in the DFT code (1 atoms): 23 s on 8 vCPUs (AMD EPYC).", "rev-vdW-DF2 single points for the adatom's vibrations in the DFT code, 3 runs (97 atoms): 306 to 451 s each on 16 vCPUs (AMD EPYC, Intel Xeon 6975P-C).", "r²SCAN+rVV10 single point of a clean slab, with the search for lower states, in the DFT code (96 atoms): 1,159 s on 16 vCPUs (AMD EPYC).", "r²SCAN+rVV10 states of a free atom in the DFT code (1 atoms): 31 s on 8 vCPUs (AMD EPYC).", "r²SCAN+rVV10 points that settle a minimum, and its search for lower states, in the DFT code (97 atoms): 1,888 s on 32 vCPUs (Intel Xeon).", "r²SCAN+rVV10 points that settle a saddle, and its search for lower states, in the DFT code, 2 runs (97 atoms): 1,643 to 1,707 s each on 32 vCPUs (AMD EPYC 9755).", "RPBE relaxation of a clean slab, 2 runs (96 atoms): 234 to 774 s each on 16 vCPUs (AMD EPYC).", "RPBE single point of a clean slab, with the search for lower states, in the DFT code (96 atoms): 645 s on 16 vCPUs (AMD EPYC).", "RPBE states of a free atom in the DFT code (1 atoms): 11 s on 8 vCPUs (AMD EPYC).", "RPBE points that settle a minimum, and its search for lower states, in the DFT code (97 atoms): 486 s on 16 vCPUs (AMD EPYC).", "RPBE points that settle a saddle, and its search for lower states, in the DFT code, 2 runs (97 atoms): 697 to 2,641 s each on 16 vCPUs (AMD EPYC, Intel Xeon)."]}